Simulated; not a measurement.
{"formula": "Sc2IrAl", "space_group": "P4/mmm", "property": "relaxed structure and formation energy", "method": {"name": "r²SCAN", "program": "dft", "known_error": "On alloys and other crystals with few anions or none in our tests, it missed measured formation enthalpies by 0.05 eV per atom and volumes by 1.5% on average. Its competing phases and elements may have used any of our builds. Put on one zero, their energies agreed within 0.13 meV per atom in nine of ten, but about one magnetic run in fifty ended in another state."}, "notes": ["A learned potential took the relaxation's first steps, and DFT finished it. No distortion of lower symmetry was looked for, except any that an order of spins or orbitals brings, so the crystal may be unstable against one.", "The values with spin–orbit coupling rest on a further run, with no atom moved. All the others leave it out.", "The hull is built from a list of measured and predicted phases of these elements, in the same method. Most of those were relaxed by a learned potential and then loosely by DFT, which in a few left the potential's cell as it was.", "In our tests the cohesive energies of 22 transition metals missed by 0.4 eV per atom on average, and a compound carries its elements' errors in proportion.", "The states at the Fermi level are averaged over about 0.1 eV.", "The formation energy is relative to hcp Sc (ferromagnetic in r²SCAN, unlike the real metal; the moments lower that metal by about 40 meV per Sc atom), fcc Ir and fcc Al."], "values": {"formation_energy_eV_per_atom": -0.804, "energy_above_hull_meV_per_atom": 80, "cohesive_energy_eV_per_atom": 5.5, "band_gap_eV": 0.0, "states_at_fermi_level_per_eV_per_atom": 0.51, "unenhanced_sommerfeld_coefficient_mJ_per_K2_per_mol_of_atoms": 1.21, "density_g_per_cm3": 7.18, "volume_Å3_per_atom": 17.86, "magnetic_order": "none", "formation_energy_with_spin_orbit_eV_per_atom": -0.794, "band_gap_with_spin_orbit_eV": 0.0, "states_at_fermi_level_with_spin_orbit_per_eV_per_atom": 0.53, "dimensions_of_bonding": 3, "is_polar": false, "nearest_neighbours_Å": {"Sc–Ir": 2.8, "Sc–Al": 2.91}, "neighbours": {"Sc": "4 Ir at 2.80 Å, 4 Al at 2.91 Å and 6 Sc (1 at 3.07, 4 at 3.31 and 1 at 3.47 Å)", "Ir": "8 Sc at 2.80 Å and 2 Al at 3.27 Å", "Al": "8 Sc at 2.91 Å, 2 Ir at 3.27 Å and 4 Al at 3.31 Å"}, "shortest_distances_of_other_pairs_Å": {"Ir–Ir": 3.31}, "lowest_mixture_of_other_formulas": [{"formula": "Sc6Ir5Al7", "space_group": "P6_3/mcm", "share_of_atoms": 0.569, "formation_energy_eV_per_atom": -1.045, "structure_is_from": "OQMD"}, {"formula": "Sc11Ir4", "space_group": "Fm-3m", "share_of_atoms": 0.345, "formation_energy_eV_per_atom": -0.746, "structure_is_from": "the Materials Project"}, {"formula": "Sc2Al", "space_group": "P6_3/mmc", "share_of_atoms": 0.086, "formation_energy_eV_per_atom": -0.376, "structure_is_from": "the Materials Project"}], "energy_above_that_mixture_meV_per_atom": 80}, "structure": {"cell": {"a": 3.307, "c": 6.532}, "sites": [["Sc", "2g", 0, 0, 0.2347], ["Ir", "1c", 0.5, 0.5, 0], ["Al", "1d", 0.5, 0.5, 0.5]], "relaxed_in": "r²SCAN", "before_relaxation": {"source": "a calculated one from the Alexandria database", "space_group": "P4/mmm", "cell": {"a": 3.346, "c": 6.465}, "sites": [["Sc", "2g", 0, 0, 0.2337], ["Ir", "1c", 0.5, 0.5, 0], ["Al", "1d", 0.5, 0.5, 0.5]]}}, "notes_on_the_results": {"notes": ["Another structure of this formula, one from the Materials Project in space group Fm-3m, lies 17 meV per atom above the crystal.", "No lower state came from starting with parallel or opposed spins. The first, coarse run had moments, which died in the relaxation."]}, "run_times": {"relaxation_and_ground_state": ["The learned potential PET-MAD, first guess at the structure, which DFT may not use (4 atoms): 11 s on 4 vCPUs (Intel Xeon).", "r²SCAN single point, 11 runs: from 4 s (4 atoms, 486 k-points, light settings) to 15 s (8 atoms, 256 k-points, spin-polarised, light settings) on 4 vCPUs (AMD EPYC), summing to 85 s.", "r²SCAN relaxation, 2 runs (4 atoms, 512 k-points, spin-polarised, 5 steps): 20 to 21 s each on 4 vCPUs (AMD EPYC).", "r²SCAN relaxation (4 atoms, 2,744 k-points, 6 steps): 10 s on 16 vCPUs (AMD EPYC).", "r²SCAN single point with band energies (4 atoms, 576 k-points, bands at 269 k-points): 12 s on 4 vCPUs (AMD EPYC).", "r²SCAN single point with density of states (4 atoms, 2,000 k-points): 14 s on 4 vCPUs (AMD EPYC).", "r²SCAN+SOC single point with density of states (4 atoms, 2,000 k-points): 13 s on 16 vCPUs (AMD EPYC).", "Together these used 17 vCPU-minutes."]}}